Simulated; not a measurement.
{"formula": "Zr2O(AsO4)2", "space_group": "C2/m", "property": "band gap under pressure", "method": {"name": "r²SCAN, from cells of slightly less and more volume with the shape and atoms relaxed, at 0 K", "program": "dft", "known_error": "In our tests of r²SCAN on nine mostly stiff crystals without moments, the gap's dE/d ln V was on average 1.0 eV from the measured one and its dE/dP 7 meV per GPa, though a soft crystal's error per GPa can be many times that."}, "notes": ["The remaining notes are on the crystal's structure and ground state.", "The gap in r²SCAN is typically 20 to 30% too narrow, by our tests."], "caution": "Some of these results are doubtful; see the notes after them.", "structure": {"cell": {"a": 14.041, "b": 6.864, "c": 10.437, "beta": 132.33}, "sites": [["Zr", "4i", 0.0447, 0, 0.3599], ["Zr", "4i", 0.1502, 0, 0.0946], ["As", "4i", 0.25, 0, 0.8375], ["As", "4i", 0.373, 0, 0.5437], ["O", "4i", 0.042, 0, 0.1564], ["O", "4i", 0.1115, 0, 0.6247], ["O", "4i", 0.168, 0, 0.9055], ["O", "4i", 0.2446, 0, 0.5265], ["O", "4i", 0.3221, 0, 0.3444], ["O", "8j", 0.0377, 0.3003, 0.3509], ["O", "8j", 0.1608, 0.3019, 0.0969]], "relaxed_in": "r²SCAN", "starting_structure": "a guess, made by putting other elements into another crystal's structure, and relaxing or resizing it with learned potentials"}, "values": {"gap_slope_with_pressure_meV_per_GPa": null, "gap_slope_with_log_volume_eV": null, "least_direct_gap_slope_with_log_volume_eV": null, "hydrostatic_bulk_modulus_GPa": 59.8}, "ground_state": {"method": "r²SCAN", "program": "dft", "energy_above_hull_meV_per_atom": 0, "band_gap_eV": 5.14, "magnetic_order": "none"}, "notes_on_the_results": {"notes": ["With 2% less and more volume (steps of 0.02 in ln V), and the shape and atoms relaxed, the pressure changes by +1.20 and −1.19 GPa, which is a bulk modulus of 59.8 GPa. Each 1% of volume changes a by 0.50%, b by −0.02% and c by 0.27%, and the angles too.", "The r²SCAN gap changes by 0 meV when squeezed and by −48 meV when stretched. Those make no single slope. The squeezed side alone gives a dE/d ln V of 0.02 eV and the stretched side −2.41, and neither counts as a result.", "The least direct gap changes by +82 meV when squeezed and by −97 meV when stretched. Those make no single slope. The squeezed side alone gives a dE/d ln V of −4.12 eV and the stretched side −4.83, and neither counts as a result.", "The remaining notes are on the crystal's structure and ground state.", "Learned potentials relaxed some other structures of this formula and put them higher, and DFT didn't calculate them, so one may still be lower."]}, "run_times": {"this_property": ["r²SCAN relaxation in a fixed cell, 7 runs (26 atoms, 108 k-points): from 18 s (5 steps) to 64 s (6 steps) on 16 vCPUs, summing to 4.7 min.", "r²SCAN single point with band energies, 3 runs (26 atoms, 36 k-points): from 10 s (bands at 51 k-points) to 15 s (bands at 32 k-points) on 16 vCPUs, summing to 37 s.", "Together these used 86 vCPU-minutes."]}}